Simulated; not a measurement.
{"formula": "Na4GeO4", "space_group": "P-1", "property": "lattice thermal conductivity", "of": {"temperature_K": 300}, "method": {"name": "the phonons' Boltzmann equation with three-phonon, four-phonon and isotope scattering, and wave-like tunnelling between branches, on forces from r²SCAN", "program": "The DFT code, phono3py 4.13 and FourPhonon 1.3, with our own scripts for the force constants", "known_error": "In our test of r²SCAN near 300 K on 44 crystals that are bonded in three dimensions, it lay typically 13% above single crystals' measured values and 50% above polycrystals', and one in ten was off by a factor of 2."}, "notes": ["The crystal is taken as perfectly ordered, and any mixing of its elements on one kind of site, as in a solid solution, would usually lower the conductivity, and greatly if their masses differ widely.", "The conductivity is a mean over directions, for the perfect lattice as it is at 0 K, whether or not that survives to this temperature.", "The force constants were fitted to the forces in 142 randomly displaced supercells, with Born charges found by perturbation theory with r²SCAN.", "The strongest bonds set the cubic forces' share, which says little of a loosely held atom.", "The carriers' medians are weighted by the heat that each mode carries, and that of the free path needn't be the product of the other two. These medians follow whichever modes still carry the heat, so more scattering can raise them.", "Branches are counted from the lowest at each wavevector.", "The phonons' mesh has 405 wavevectors, and a listed mode's share of the heat is that of all its equivalent wavevectors together. The modes nearest Γ also stand for the longer waves that the mesh misses, so their shares, and those of the lowest frequencies, depend on the mesh.", "Tunnelling between branches is in the conductivity, and is left out of the shares of the heat and of the medians.", "An element's sites are numbered in the order in which the structure lists them.", "Wavevectors q are in the reciprocal axes of the conventional cell.", "The remaining notes are on the crystal's structure and ground state.", "The gap in r²SCAN is typically 20 to 30% too narrow, by our tests."], "structure": {"cell": {"a": 5.664, "b": 5.673, "c": 8.563, "alpha": 81.3, "beta": 71.41, "gamma": 68.08}, "sites": [["Na", "2i", 0.0197, 0.2661, 0.4353], ["Na", "2i", 0.1065, 0.7288, 0.1792], ["Na", "2i", 0.2593, 0.2432, 0.013], ["Na", "2i", 0.4483, 0.2399, 0.6038], ["Ge", "2i", 0.343, 0.721, 0.755], ["O", "2i", 0.1401, 0.5305, 0.8047], ["O", "2i", 0.2042, 0.9741, 0.6239], ["O", "2i", 0.3373, 0.4702, 0.3613], ["O", "2i", 0.3518, 0.846, 0.9273]], "relaxed_in": "r²SCAN", "starting_structure": "a calculated one from the Materials Project"}, "values": {"conductivity_W_per_m_K": 3.4, "conductivity_by_axis_W_per_m_K": {"a": 3.4, "b": 3.5, "c": 3.5}, "principal_conductivities_W_per_m_K": [3.1, 3.3, 3.7], "isotopically_pure_conductivity_W_per_m_K": 3.4, "conductivity_in_100_nm_grains_W_per_m_K": 2.7, "conductivity_by_axis_within_one_100_nm_grain_W_per_m_K": {"a": 2.7, "b": 2.8, "c": 2.8}, "frequency_below_which_heat_is_carried_in_100_nm_grains_cm-1": {"50%": 75, "90%": 193}, "percent_of_heat_by_the_lowest_three_branches_in_100_nm_grains": 64, "lattice_thermal_diffusivity_mm2_per_s": 1.3, "isochoric_heat_capacity_MJ_per_m3_K": 2.52, "heat_carriers": {"median_free_path_nm": 18, "median_speed_km_per_s": 3.0, "median_lifetime_ps": 5.6, "percent_of_heat_capacity_that_carries_half_the_heat": 0.82}, "frequency_below_which_heat_is_carried_cm-1": {"50%": 62, "90%": 168}, "percent_of_heat_by_frequency_cm-1": {"0 to 25": 4, "25 to 50": 32, "50 to 75": 23, "75 to 100": 14, "100 to 125": 9, "125 to 150": 5, "150 to 175": 4, "175 to 200": 2, "200 to 225": 2, "over 225": 5}, "percent_of_heat_by_branch": {"1": 22, "2": 28, "3": 22, "4": 4, "5": 3, "6": 3, "7 to 54": 18}, "modes_that_carry_the_most_heat": [{"branch": 3, "at": "q = (0, 1/9, 0)", "equivalent_wavevectors": 2, "frequency_cm-1": 42, "speed_km_per_s": 5.9, "lifetime_ps": 18, "percent_of_heat": 3.0}, {"branch": 3, "at": "q = (0, 0, 1/5)", "equivalent_wavevectors": 2, "frequency_cm-1": 46, "speed_km_per_s": 5.6, "lifetime_ps": 14, "percent_of_heat": 2.7}, {"branch": 2, "at": "q = (0, 0, 1/5)", "equivalent_wavevectors": 2, "frequency_cm-1": 27, "speed_km_per_s": 3.5, "lifetime_ps": 36, "percent_of_heat": 2.5}, {"branch": 3, "at": "q = (1/9, 0, 0)", "equivalent_wavevectors": 2, "frequency_cm-1": 41, "speed_km_per_s": 5.5, "lifetime_ps": 15, "percent_of_heat": 2.2}, {"branch": 2, "at": "q = (1/9, 1/9, 0)", "equivalent_wavevectors": 2, "frequency_cm-1": 28, "speed_km_per_s": 3.4, "lifetime_ps": 33, "percent_of_heat": 1.9}, {"branch": 1, "at": "q = (1/9, 1/9, 0)", "equivalent_wavevectors": 2, "frequency_cm-1": 27, "speed_km_per_s": 3.3, "lifetime_ps": 33, "percent_of_heat": 1.8}, {"branch": 3, "at": "q = (1/9, 1/9, 1/5)", "equivalent_wavevectors": 2, "frequency_cm-1": 59, "speed_km_per_s": 5.7, "lifetime_ps": 8.8, "percent_of_heat": 1.6}, {"branch": 1, "at": "q = (1/9, 0, 0)", "equivalent_wavevectors": 2, "frequency_cm-1": 24, "speed_km_per_s": 3.3, "lifetime_ps": 28, "percent_of_heat": 1.5}], "heat_capacity_weighted_anharmonic_linewidth_percent_of_frequency": 3.0, "cubic_forces_at_classical_thermal_displacements_percent_of_harmonic": 19, "four_phonon_percent_of_heat_carrying_phonons_scattering": 8, "tunnelling_percent_of_conductivity": 16}, "ground_state": {"method": "r²SCAN", "program": "dft", "energy_above_hull_meV_per_atom": 0, "magnetic_order": "none"}, "notes_on_the_results": {"notes": ["The direction of the lowest principal value lies 43° from the normal to a and b.", "The conductivity would be 8% higher without four-phonon scattering, and unchanged in the relaxation-time approximation.", "Our own correction for the longest sound waves, which phono3py's mesh samples poorly, gives 13% of the conductivity.", "The grains' walls are taken to scatter every phonon. The conductivity in grains includes 0.55 W/(m K) of tunnelling, which was calculated again with the walls' scattering added to the modes' widths. The values by axis within one grain include tunnelling.", "Tunnelling isn't calculated again for the mean values without four-phonon scattering and with one isotope of each element, but is held at 0.55 W/(m K).", "By the fitted force constants, the lowest optical mode at Γ is 94 cm⁻¹, with 72% of its kinetic energy on Na (49% on Na2 and 22% on Na3) and 26% on O (14% on O4); and the lowest mode of the waves that double the cell, at q = (0, 0, 1/2), is 50 cm⁻¹, with 58% of its kinetic energy on Na (24% on Na2 and 16% on Na4), 23% on O and 19% on Ge. A mode can be low because its atoms are heavy, so these shares needn't show which atom is held most loosely.", "A separate calculation of its harmonic spectrum, by frozen waves, found no imaginary mode at its own wavevectors."]}, "run_times": {"this_property": ["Drawing of randomly displaced supercells: 3 s on 4 vCPUs (Intel Xeon).", "r²SCAN single point, 78 runs: from 9 s (54 atoms, 4 k-points) to 2.8 min (90 atoms, 6 k-points) on 4 vCPUs, summing to 36 min.", "r²SCAN single point, 4 runs: from 3 s (72 atoms, 4 k-points) to 3 s (90 atoms, 2×2×2 k-mesh) on one H100 GPU, summing to 12 s.", "r²SCAN single point, 64 runs: from 4 s (72 atoms, 4 k-points) to 40 s (90 atoms, 2×2×2 k-mesh) on 16 vCPUs, summing to 13 min.", "r²SCAN DFPT permittivity and Born charges with their ground state (18 atoms, 48 k-points, further k-points of its own for the field's response): 29 s on 16 vCPUs (AMD EPYC).", "phono3py and FourPhonon, phonon Boltzmann transport with three-phonon scattering and randomly sampled four-phonon processes, after a fit of force constants to given forces (18 atoms, 405 three-phonon q-points): 19 min on 16 vCPUs (AMD EPYC).", "Together these used 11 vCPU-hours and 12 s of an H100."]}}